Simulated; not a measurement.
{"formula": "Sc2Zr3Ni4", "space_group": "P2_1/c", "property": "plasma frequency and Fermi velocity", "method": {"name": "r²SCAN", "program": "The DFT code and BoltzTraP2 26.3.1", "known_error": "In our tests on 28 metals, its plasma frequencies missed the measured ones by 13% in the median and were mostly too high, most of all in the magnets Fe and FeSn, at 1.7 and 2.6 times the measured."}, "notes": ["BoltzTraP2 interpolated the bands from 3760 irreducible k-points. The sums over the Fermi surface are at 300 K, without spin–orbit coupling. The plasma frequency is Drude's, unscreened. All electrons are taken to have one mean free path λ, which isn't calculated. Correlations that make electrons heavier are left out."], "values": {"plasma_frequency_eV": 1.91, "rms_fermi_velocity_1e5_m_per_s": 1.78, "resistivity_times_mean_free_path_1e-16_ohm_m2": 25.7, "lowest_plasma_frequency_eV": 1.59, "highest_plasma_frequency_eV": 2.09, "resistivity_times_mean_free_path_along_best_axis_1e-16_ohm_m2": 21.3, "resistivity_times_mean_free_path_along_worst_axis_1e-16_ohm_m2": 36.0}, "structure": {"cell": {"a": 7.834, "b": 6.544, "c": 6.506, "beta": 109.29}, "sites": [["Sc", "4e", 0.3099, 0.1836, 0.433], ["Zr", "2a", 0, 0, 0], ["Zr", "4e", 0.2705, 0.6734, 0.2786], ["Ni", "4e", 0.0015, 0.126, 0.6257], ["Ni", "4e", 0.4338, 0.5322, 0.6605]], "relaxed_in": "r²SCAN", "starting_structure": "a calculated one from the Alexandria database"}, "ground_state": {"method": "r²SCAN", "program": "dft", "energy_above_hull_meV_per_atom": 80, "magnetic_order": "none"}, "notes_on_the_results": {"notes": ["The plasma frequency is 2.09 eV along b, 2.02 at 3° from c and 1.59 at 3° from the normal to the bc plane, with a root mean square of 1.91. On their own k-mesh, these sums have 0.77 states per eV and atom at the Fermi level.", "The resistivity times λ is 21.3 × 10⁻¹⁶ Ω m² along b, 23.9 at 5° from c and 36.0 at 5° from the normal to the bc plane, with a harmonic mean of 25.7."]}, "run_times": {"this_property": ["r²SCAN single point with band energies, 16 runs (18 atoms, 150 k-points): from 27 s (bands at 77 k-points) to 2.5 min (bands at 627 k-points) on 16 vCPUs (Intel Xeon), summing to 19 min.", "BoltzTraP2, band interpolation and Boltzmann transport, 4 runs (18 atoms, 11 bands): from 3 s (200 irreducible k-points) to 10 s (1,395 irreducible k-points) on 4 vCPUs (AMD EPYC), summing to 21 s.", "BoltzTraP2, band interpolation and Boltzmann transport (18 atoms, 11 bands, 3,760 irreducible k-points): 35 s on 32 vCPUs (Intel Xeon).", "Together these used 5.3 vCPU-hours."]}}